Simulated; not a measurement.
{"formula": "CeSi", "space_group": "Pnma", "property": "a calculation that gave no result", "of": "relaxed structure and ground state", "method": {"name": "r²SCANh", "program": "dft", "in_general": "The crystal is relaxed with density functional theory in a plane-wave PAW code, using r²SCANh, a hybrid of r²SCAN with a tenth of exact exchange, with spin. DFT starts from a learned potential's guess (PET-MAD or PET-OMat) where that lies near the starting structure, and from the starting structure too where the guess goes far. A few collinear magnetic orders are tried wherever a moment survives, and the relaxation keeps the starting symmetry unless such an order lowers it. All this is at 0 K, for perfectly ordered crystals, without zero-point energy, spin–orbit coupling, a Hubbard U or long-range dispersion forces. Here r²SCAN relaxes each crystal first and searches its magnetic orders. r²SCANh then relaxes it again on a coarser k-mesh, and its energy is corrected to the usual mesh by the change that r²SCAN shows between the two. That leaves an error of about 2 meV per atom in an insulator, and up to 20 in a metal. Where both functionals give a crystal no moments and a gap of over 0.15 eV, and r²SCAN shows that the coarser mesh displaces its structure, that is corrected in the same way."}, "notes": ["Its times may leave out other runs that it had begun."], "structure": {"relaxed_in": null, "starting_structure": "a measured one from the Crystallography Open Database", "before_relaxation": {"space_group": "Pnma", "cell": {"a": 8.3, "b": 3.955, "c": 5.952}, "sites": [["Ce", "4c", 0.1794, 0.25, 0.113], ["Si", "4c", 0.0336, 0.25, 0.6205]]}}, "notes_on_the_results": {"notes": ["The electrons did not reach self-consistency."]}, "run_times": {"this_calculation": ["r²SCAN single point, 13 runs (8 atoms): from 26 s (168 k-points, light settings) to 2.6 min (168 k-points, spin-polarised, light settings) on 4 vCPUs (AMD EPYC), summing to 18 min.", "r²SCAN single point, 11 runs (spin-polarised): from 36 s (16 atoms, 90 k-points, light settings) to 30 min (16 atoms, 216 k-points) on 16 vCPUs (AMD EPYC), summing to 67 min.", "r²SCAN relaxation (8 atoms, 210 k-points, spin-polarised, 5 steps): 72 s on 16 vCPUs (AMD EPYC).", "r²SCAN relaxation, 2 runs (16 atoms, spin-polarised): 16 min (120 k-points, 5 steps) and 36 min (216 k-points, 7 steps) on 32 vCPUs (AMD EPYC).", "r²SCAN single point, with its SCF unconverged (32 atoms, 56 k-points, spin-polarised, light settings): 3.9 min on 16 vCPUs (AMD EPYC).", "r²SCAN relaxation, with its SCF unconverged, 2 runs (16 atoms, spin-polarised): 3.2 min (120 k-points) and 4.8 min (216 k-points) on 16 vCPUs (AMD EPYC).", "r²SCANh single point, 2 runs (8 atoms, 126 k-points, spin-polarised): 5.7 to 20 min each on 16 vCPUs (AMD EPYC).", "r²SCANh single point (16 atoms, 63 k-points, spin-polarised): 17 min on 32 vCPUs (AMD EPYC).", "PBEsol+U single point, 4 runs (spin-polarised): from 9 s (8 atoms, 18 k-points) to 6.3 min (16 atoms, 8 k-points) on 4 vCPUs, summing to 12 min.", "PBEsol+U search for the lowest filling of the orbitals, 2 runs (spin-polarised, light settings): 27 s (8 atoms, 18 k-points) and 2.4 min (16 atoms, 8 k-points) on 4 vCPUs.", "r²SCANh single point, with its SCF unconverged, 2 runs (16 atoms, 63 k-points, spin-polarised): 3.1 to 3.3 min each on 32 vCPUs (AMD EPYC).", "r²SCANh relaxation, with its SCF unconverged, 2 runs (8 atoms, 126 k-points, spin-polarised): 3.4 to 9.5 min each on 16 vCPUs.", "Together these used 74 vCPU-hours."]}}